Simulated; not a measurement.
{"formula": "SmScHgTl", "space_group": "F-43m", "property": "vacancy", "of": {"defect": "Sc vacancy", "charge": 0}, "method": {"name": "r²SCAN supercell, relaxed in a fixed cell", "program": "our DFT code", "known_error": "In 25 pure metals the vacancy's energy was 0.3 eV from the measured one on average and up to 1.1 eV off; no alloy or metallic compound was checked, and of magnetic compounds only two oxides, whose O vacancies were 0.3 and 0.9 eV too high."}, "notes": ["It is in a ferromagnetic supercell of 48 atoms that repeats every 10.4 Å.", "The 4f electrons of Sm are held in the core, so their moments are left out, and their number can't change beside a vacancy.", "In the compound the chemical potential of Sc is at most its element's, and wherever it is lower, the vacancy costs less by as much.", "The values leave out spin–orbit coupling.", "The remaining notes are on the crystal's structure and ground state.", "Sm is calculated as trivalent, with its 4f electrons held in the core, so their moment and levels are left out. Its PAW file is pslibrary's, regenerated with an added f projector that was set by agreement with VASP.", "The ground state's values with spin–orbit coupling are our DFT code's without it, plus the changes that VASP finds in r²SCAN, since our DFT code can't add it with our PAW files that hold 4f electrons in the core.", "r²SCAN can give a metal moments that are too large, or that the real one lacks, and can choose the wrong order."], "values": {"formation_energy_with_its_atom_put_in_its_element_eV": 1.13, "the_same_with_no_atom_moved_eV": 1.23, "element_as": "hcp Sc (space group P6_3/mmc, ferromagnetic in r²SCAN, unlike the real metal; the moments lower that metal by about 40 meV per Sc atom)", "change_of_net_moment_without_4f_moments_muB": -2.2}, "structure": {"cell": {"a": 7.364}, "sites": [["Sm", "4a", 0, 0, 0], ["Sc", "4b", 0.5, 0.5, 0.5], ["Hg", "4c", 0.25, 0.25, 0.25], ["Tl", "4d", 0.75, 0.75, 0.75]], "relaxed_in": "r²SCAN", "starting_structure": "a calculated one from the Alexandria database"}, "ground_state": {"method": "r²SCAN", "program": "our DFT code", "energy_above_hull_meV_per_atom": 38, "magnetic_order_without_4f_moments": "ferromagnetic"}, "notes_on_the_results": {"notes": ["Relaxing moves the nearest atoms: 4 Hg by 0.06 Å outwards on average; 4 Tl by 0.04 Å outwards on average; 6 Sm by 0.11 Å inwards.", "A learned potential (PET-OMat) gave DFT its first guess, and found no other low minimum by pushing the atoms around this vacancy."]}, "run_times": {"this_property": ["The learned potential PET-OMat, relaxations of a supercell with a vacancy (47 atoms, 1 defect position): 28 s on 16 vCPUs (AMD EPYC).", "Our DFT code, r²SCAN relaxation in a fixed cell, 2 runs (18 k-points, spin-polarised): 2.6 min (47 atoms, 4 steps) and 2.6 min (48 atoms, 3 steps) on 16 vCPUs (Intel Xeon).", "Our DFT code, r²SCAN single point, 2 runs (4 atoms, spin-polarised): 20 s (6×6×6 k-mesh) and 56 s (12×12×12 k-mesh) on 4 vCPUs (Intel Xeon).", "Our DFT code, r²SCAN single point, 2 runs (47 atoms, spin-polarised): 42 s (18 k-points) and 9.0 min (144 k-points) on 16 vCPUs.", "Together these used 4.2 vCPU-hours.", "Its runs, timed or not, include those on the perfect crystal, but not any shared ones behind its element's energy."]}}